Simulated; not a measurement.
{"formula": "Sr2Cu(OH)6", "space_group": "P2_1/c", "property": "magnetic ground state among collinear orders", "method": {"name": "r²SCAN", "program": "dft", "known_error": "On insulators without a U in our tests, it told rightly whether a magnet has a net moment or is an antiferromagnet in 124 of 135, missed measured ordered moments by 0.4 μB on average, and gave an order to 9 of 22 that really have none. Its competing phases and elements may have used one too. Put on one zero, their energies agreed within 0.13 meV per atom in nine of ten, but about one magnetic run in fifty ended in another state."}, "notes": ["The moments are spins alone, and a site's is that within a sphere whose radius is about 0.4 of its atom's shortest bond.", "A label such as O1 counts that element's sites, in the structure's order."], "caution": "Some of these results are doubtful; see the notes after them.", "structure": {"cell": {"a": 5.749, "b": 6.198, "c": 9.673, "beta": 124.34}, "sites": [["Sr", "4e", 0.2888, 0.076, 0.7486], ["Cu", "2a", 0, 0, 0], ["O", "4e", 0.1268, 0.0327, 0.2347], ["O", "4e", 0.1985, 0.7245, 0.0463], ["O", "4e", 0.4434, 0.2374, 0.0648], ["H", "4e", 0.2707, 0.5777, 0.7998], ["H", "4e", 0.2864, 0.7258, -0.0156], ["H", "4e", 0.3174, 0.1651, 0.4748]], "relaxed_in": "r²SCAN", "starting_structure": "a measured one from the Crystallography Open Database"}, "values": {"magnetic_order": "antiferromagnetic", "kind_of_order_is_decided_in_this_method": false, "net_moment_μB_per_formula_unit": 0.0, "site_moments_μB": {"Cu": [0.68, -0.68], "O1": [0.03, -0.03], "O2": [0.03, -0.03]}, "list_of_orders": [{"order": "spins opposed in all of the Cu–Cu pairs at 5.75 Å, none at 5.89 Å and none at 6.20 Å", "energy_meV_per_magnetic_atom": -0.4}, {"order": "the ground state's order (spins opposed in 2/3 of the Cu–Cu pairs at 5.75 Å, all at 5.89 Å and none at 6.20 Å)", "energy_meV_per_magnetic_atom": -0.3}, {"order": "spins opposed in 1/3 of the Cu–Cu pairs at 5.75 Å, half at 5.89 Å and none at 6.20 Å", "energy_meV_per_magnetic_atom": -0.1}, {"order": "spins opposed in 1/3 of the Cu–Cu pairs at 5.75 Å, half at 5.89 Å and all at 6.20 Å", "energy_meV_per_magnetic_atom": -0.1}, {"order": "parallel spins", "energy_meV_per_magnetic_atom": 0}]}, "ground_state": {"method": "r²SCAN", "program": "dft", "energy_above_hull_meV_per_atom": 0}, "notes_on_the_results": {"notes": ["By their coarse meshes of k-points, the list's energies can be several meV off.", "The lowest orders that were compared lie within 1 meV per magnetic atom of each other, so in this method the crystal would order only below about 10 K, if at all, unless other pairs of spins couple more strongly.", "The magnetic order is undecided, since the lowest states are too close to rank with confidence. One of them has a net moment of 1.0 μB per formula unit, and the values are for another. Spins are opposed in 2/3 of the Cu–Cu pairs at 5.75 Å and in all at 5.89 Å. The spins form alternating (001) layers, 4.0 Å apart.", "This is the lowest state found from nine collinear starts. The list's distances and energies, per Cu, are from rougher runs with fewer k-points, on the structure relaxed from parallel spins. With the full k-points, and relaxed only where that promised a gain, this state lies 0.3 meV per Cu below parallel spins. Relaxing this order promised next to no gain, so its structure is the one to which the parallel start relaxed. The order that is lowest in the list has no final run to set against this one, so the pattern of the opposed spins is in doubt. The gap depends on the order: in r²SCAN and on the same k-points, another state, with a net moment of 1.0 μB per formula unit, has a gap that is 0.14 eV narrower. The list leaves out further states, from −0.1 up.", "Without a U, the gap in r²SCAN of a compound with moments on an open d shell can be several times too narrow."]}}